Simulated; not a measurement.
{"formula": "Cs3Pu3SnS8", "space_group": "R-3m", "property": "relaxed structure and formation energy", "method": {"name": "r²SCAN+rVV10", "program": "dft", "known_error": "On compounds of Pa to Cm in our tests, with or without rVV10, it missed over 50 measured formation enthalpies by 0.07 to 0.08 eV per atom and 147 volumes by 2.2% on average."}, "notes": ["A learned potential took the relaxation's first steps, and DFT finished it. No distortion of lower symmetry was looked for, except any that an order of spins or orbitals brings, so the crystal may be unstable against one.", "The values with spin–orbit coupling rest on a further run, with no atom moved and the spins started along c. All the others leave it out. With Pa to Cm we haven't tested the coupling's effect on the formation energy against measurement, and it can differ much between functionals and between programs.", "The hull is built from a list of measured and predicted phases of these elements, in the same method. Most of those were relaxed by a learned potential and then loosely by DFT, which in a few left the potential's cell as it was.", "In our tests the cohesive energies of Th to Cm missed by up to 1 eV per atom.", "The density takes Pu's mass number as 244.", "The states at the Fermi level are averaged over about 0.1 eV.", "A label such as S1 counts that element's sites, in the structure's order.", "Our list of phases has no other structure of this formula, so none was compared.", "A partly filled 5f shell has several states in r²SCAN, and a calculation can end in one that is up to 0.1 eV per atom above the lowest, with another gap and another ranking of the magnetic orders.", "The moments on plutonium are the spins alone, without the orbital moment, which opposes the spin and is usually as large or larger. The real moments on plutonium, and their order, may be quite different, or they may vanish. With five 5f electrons plutonium's real moment is about 1 μB at most, and with six it is zero, so a larger spin here doesn't mean a larger real moment.", "Plutonium has no stable isotope, so this crystal is radioactive.", "r²SCAN puts the filled 5f levels of plutonium too high and the empty ones too low, which can close a gap, and then makes its magnetic order unreliable.", "r²SCAN+rVV10 can give a metal moments that are too large, or that the real one lacks, and can choose the wrong order."], "caution": "Some of these results are doubtful; see the notes after them.", "structure": {"cell": {"a": 8.135, "c": 24.352}, "sites": [["Cs", "9d", 0.5, 0, 0.5], ["Pu", "9e", 0.5, 0, 0], ["Sn", "3a", 0, 0, 0], ["S", "6c", 0, 0, 0.2721], ["S", "18h", 0.1739, 0.8261, 0.6083]], "relaxed_in": "r²SCAN+rVV10", "before_relaxation": {"source": "a calculated one from the Alexandria database", "space_group": "R-3m", "cell": {"a": 8.247, "c": 24.129}, "sites": [["Cs", "9d", 0.5, 0, 0.5], ["Pu", "9e", 0.5, 0, 0], ["Sn", "3a", 0, 0, 0], ["S", "6c", 0, 0, 0.2741], ["S", "18h", 0.1593, 0.8407, 0.6084]]}}, "values": {"formation_energy_eV_per_atom": -1.658, "energy_above_hull_meV_per_atom": 46, "cohesive_energy_eV_per_atom": 4.43, "band_gap_eV": 0.0, "states_at_fermi_level_per_eV_per_atom": 0.51, "unenhanced_sommerfeld_coefficient_mJ_per_K2_per_mol_of_atoms": 1.2, "density_g_per_cm3": 5.38, "volume_Å3_per_atom": 31.01, "magnetic_order": "ferromagnetic", "kind_of_order_is_decided_in_this_method": false, "net_moment_μB_per_formula_unit": 14.56, "formation_energy_with_spin_orbit_eV_per_atom": -1.651, "band_gap_with_spin_orbit_eV": 0.0, "states_at_fermi_level_with_spin_orbit_per_eV_per_atom": 0.57, "dimensions_of_bonding": 3, "is_polar": false, "nearest_neighbours_Å": {"Sn–S": 2.66, "Pu–S": 2.78, "Cs–S": 3.48}, "neighbours": {"Cs": "6 S (2 at 3.48 and 4 at 3.50 Å)", "Pu": "6 S (2 at 2.78 and 4 at 2.79 Å) [PuS₆ octahedron, angles 81 to 99°]", "Sn": "6 S at 2.66 Å [SnS₆ octahedron, angles 86 to 94°]", "S1": "3 Pu at 2.78 Å and 3 Cs at 3.48 Å", "S2": "1 Sn at 2.66 Å, 2 Pu at 2.79 Å and 2 Cs at 3.50 Å"}, "lowest_mixture_of_other_formulas": [{"formula": "Cs2SnS3", "space_group": "C2/m", "share_of_atoms": 0.4, "formation_energy_eV_per_atom": -1.16, "structure_is_by_analogy": true}, {"formula": "Pu2S3", "space_group": "Pnma", "share_of_atoms": 0.333, "formation_energy_eV_per_atom": -2.157, "structure_is_by_analogy": true}, {"formula": "CsPuS2", "space_group": "R-3m", "share_of_atoms": 0.267, "formation_energy_eV_per_atom": -1.953, "structure_is_by_analogy": true}], "energy_above_that_mixture_meV_per_atom": 46}, "notes_on_the_results": {"notes": ["Through its 6 S, Pu shares edges with 4 Pu and 2 Sn. Through its 6 S, Sn shares edges with 6 Pu. That count leaves out Cs.", "The formation energy is relative to bcc Cs, distorted δ-Pu (not its usual form, antiferromagnetic in r²SCAN+rVV10, unlike the real metal), grey Sn and orthorhombic S₈.", "The magnetic order is undecided, since the lowest states are too close to rank with confidence."]}, "run_times": {"relaxation_and_ground_state": ["The learned potential PET-OMat, first guess at the structure, which DFT may not use (15 atoms): 6 s on 4 vCPUs (Intel Xeon).", "r²SCAN+rVV10 single point (15 atoms, 25 k-points, spin-polarised): 2.0 min on 4 vCPUs (Intel Xeon).", "r²SCAN+rVV10 single point, 10 runs (spin-polarised): from 23 s (15 atoms, 100 k-points, light settings) to 70 min (30 atoms, 64 k-points, light settings) on 16 vCPUs (Intel Xeon), summing to 1.7 h.", "r²SCAN+rVV10 relaxation (15 atoms, 108 k-points, spin-polarised, 8 steps): 5.5 min on 16 vCPUs (Intel Xeon).", "r²SCAN+rVV10 single point with band energies, 3 runs (15 atoms, 200 k-points, spin-polarised): from 70 s (bands at 11 k-points) to 1.7 min (bands at 22 k-points) on 16 vCPUs (Intel Xeon), summing to 4.3 min.", "r²SCAN+rVV10 single point with density of states (15 atoms, 50 k-points, 400-point k-mesh for the density of states, spin-polarised): 2.6 min on 16 vCPUs (Intel Xeon).", "r²SCAN+rVV10+SOC single point with density of states (15 atoms, 50 k-points, 400-point k-mesh for the density of states): 6.8 min on 16 vCPUs (Intel Xeon).", "Together these used 33 vCPU-hours."]}}